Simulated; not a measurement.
{"formula": "MgCdTe2", "space_group": "Pmn2_1", "property": "point defect", "of": {"defect": "Te on Cd's site"}, "method": {"name": "r²SCAN+rVV10 supercell at one k-point, searched from several starting structures in PBEsol, corrected for its size, and set against HSE06's band edges", "program": "VASP 6.6.1, with our DFT code for the band edges and the permittivity, and pydefect 0.10.1 for the correction"}, "notes": ["Charges from +4 to −2 were calculated, in a supercell of 48 atoms whose images lie 10.9 Å apart. There, at one mean-value k-point, away from Γ, VASP relaxed 26 defect structures with PBEsol, and then, with r²SCAN+rVV10, the best at each charge that the defect held. A relaxation stops, often at its first step in the second functional, once it is predicted to gain under 4 meV more in the first or 8 meV in the second, and that gain is counted. One that runs out of steps may have up to 50 meV left. The size correction (after Kumagai and Oba) uses a static permittivity of 8.4 to 8.8 by axis.", "The remaining notes are on the crystal's structure and ground state.", "The gap in r²SCAN+rVV10 is typically 20 to 30% too narrow, by our tests.", "With spin–orbit coupling a gap in r²SCAN+rVV10 is usually too narrow, so it needn't be nearer the real one than the gap without."], "caution": "Some of these results are doubtful; see the notes after them.", "structure": {"cell": {"a": 4.587, "b": 7.908, "c": 7.498}, "sites": [["Mg", "2a", 0, 0.0815, 0], ["Cd", "2a", 0, 0.4142, 0.4996], ["Te", "2a", 0, 0.0777, 0.372], ["Te", "2a", 0, 0.4134, 0.8768]], "relaxed_in": "r²SCAN+rVV10", "starting_structure": "a calculated one from the Alexandria database"}, "values": {"host_band_gap_eV": 2.35, "stable_charges": [2, 1, 0, -2], "transition_levels": [{"charges": "+2/+1", "above_valence_band_eV": 0.24, "below_conduction_band_eV": 2.11}, {"charges": "+1/0", "above_valence_band_eV": 0.58, "below_conduction_band_eV": 1.77}, {"charges": "0/-2", "above_valence_band_eV": 1.48, "below_conduction_band_eV": 0.88}], "formation_energy_with_fermi_level_at_valence_band_top_eV": {"+2": 0.76, "+1": 0.99, "0": 1.58, "-1": 3.16, "-2": 4.53}, "formation_energy_with_fermi_level_in_mid_gap_eV": 1.58, "growth_for_these_energies": {"favours_the_defect": "most", "chemical_potentials_from_elements_at_0_K_eV": {"Te": -0.09, "Cd": -0.94}, "in_equilibrium_with": ["solid CdTe from the Materials Project", "solid MgTe from the Materials Project", "solid MgTe₂ from the Materials Project"]}, "opposite_growth": {"chemical_potentials_from_elements_at_0_K_eV": {"Te": -1.03, "Cd": 0.0}, "in_equilibrium_with": ["elemental Cd", "solid CdTe from the Materials Project"], "adds_to_formation_energy_eV": 1.89}, "unpaired_electrons": {"+2": 0, "+1": 1, "0": 0, "-2": 0}, "capture_of_a_carrier": {"charge_before": -2, "captures": "hole", "zero_phonon_line_eV": 1.37, "relaxation_energy_eV": 0.35, "mean_phonon_energy_meV": 19, "huang_rhys_factor": 18.7, "classical_barrier_to_nonradiative_capture_eV": 0.74, "emission_peak_if_radiative_eV": 1.02, "emission_width_at_300_K_eV": 0.32}}, "ground_state": {"method": "r²SCAN+rVV10", "program": "our DFT code", "energy_above_hull_meV_per_atom": 3, "magnetic_order": "none"}, "notes_on_the_results": {"notes": ["Aligned by the mean electrostatic potential, HSE06's valence-band top lies 0.25 eV below r²SCAN+rVV10's, and its conduction-band bottom 0.11 eV above r²SCAN+rVV10's, whose gap is 2.00 eV with the supercell's settings. These values leave out spin–orbit coupling, which narrows the ground state's gap by 0.22 eV. Unless it is said below, a deep level stays put while those edges move, so its depth changes by that edge's shift.", "The level (0/−2) takes more than one electron at once (negative U), and there the charge −1 lies 0.11 eV higher.", "At a charge of +2, it has 4 Te at 2.95 to 2.98 Å, where Cd had 4 Te at 2.83 Å. At a charge of +1, with one unpaired electron and 85% of the atoms' spin on two Te, it has 4 Te at 2.93 to 3.38 Å, where Cd had 4 Te at 2.83 Å, and lies 0.6 Å off the site. At a charge of 0, it has 3 Te at 2.93 Å, where Cd had 4 Te at 2.83 Å (of which 1 Te is now 3.78 Å away), and lies 1.1 Å off the site. At a charge of −2, it has 2 Te at 2.87 to 3.12 Å and 2 Mg at 2.88 to 2.91 Å, where Cd had 4 Te at 2.83 Å (of which 2 Te are now 3.96 to 4.01 Å away), and lies 1.9 Å off the site, and one Te atom has moved 1.4 Å away from the defect's site.", "These energies put the crystal 3 meV per atom above its competing phases of other formulas, which is within the functional's error, so it is taken as level with them, which narrows the chemical potentials' range or fixes them.", "At a charge of −2 the defect can capture a hole from the valence-band top, which frees 1.37 eV. The atoms then move, by 6.2 amu^½ Å in mass-weighted distance, and give 0.35 eV to phonons, so the emission peaks at 1.02 eV. Of that relaxation, 0.08 eV is the correction for the cell's size, mostly for the ions' polarisation beyond it. The motion and its forces are only those within the cell. By the forces that set off that motion, the phonons' mean energy is 19 meV, and so the Huang–Rhys factor is 19. That makes the band 0.19 eV wide at half its height in the cold, and 0.32 eV at 300 K. The two states' parabolas cross 0.74 eV up, which is the classical barrier to capture without light. Any error in HSE06's gap passes into these energies. This capture is at the level (−1/−2), 1.37 eV above the valence-band top and 0.98 eV below the conduction-band bottom. That isn't among the levels above, since the state at a charge of −1 misses being stable by 0.11 eV where it comes nearest. In that state, with one unpaired electron and 55% of the atoms' spin on one Te, it has 2 Te at 2.87 to 3.09 Å and 2 Mg at 3.08 to 3.39 Å, where Cd had 4 Te at 2.83 Å (of which 2 Te are now 3.51 to 3.88 Å away), and lies 1.6 Å off the site, and one Te atom has moved 1.2 Å away from the defect's site. Stiff modes rule the phonons' mean energy, so the Huang–Rhys factor is a lower bound. In our tests in GaN, this method's emission peaks were 0.15 to 0.9 eV too low.", "That near the valence-band top, and at so high a charge, (+2/+1) may not lie in the gap at all, given the error of the correction for the cell's size.", "With the Fermi level less than 0.09 eV below the conduction-band bottom its energy is below zero, so it would form until it had pushed the Fermi level back.", "The level (+2/+1) lies inside r²SCAN's own valence band, and would leave the gap if it moved with that edge to HSE06's. Only the nearest neighbours are listed, so longer bonds may be left out.", "Another form of this crystal is 1 meV per atom lower, so this one may be unstable to a distortion that this supercell can't hold."], "on_the_method": {"known_error": "This sort of defect wasn't checked systematically, but donors' levels deeper than 0.1 eV were 0.4 eV from measured ones on average, and anion vacancies' 0.6 eV; formation energies were 0.5 eV off for Schottky and Frenkel pairs, nearly all in halides, and a like calculation of neutral oxygen vacancies was 0.8 eV off."}}, "run_times": {"this_property": ["Our DFT code, r²SCAN single point, 2 runs (8 atoms): 7 s (45 k-points) and 14 s (144 k-points) on 4 vCPUs (AMD EPYC).", "Our DFT code, r²SCAN single point with band energies, 2 runs (8 atoms, 45 k-points): 6 s (bands at 4 k-points) and 11 s (bands at 48 k-points) on 4 vCPUs (AMD EPYC).", "Our DFT code, HSE06 single point with band energies (8 atoms, 45 k-points, bands at 2 k-points): 65 s on 16 vCPUs (AMD EPYC).", "Our DFT code, r²SCAN single point with band energies (8 atoms, 72 k-points, bands at 4 k-points): 13 s on 4 vCPUs (AMD EPYC).", "Our DFT code, r²SCAN DFPT Γ-point phonons, permittivity and Born charges with their ground state (8 atoms, 54 k-points, further k-points of its own for the field's response): 58 s on 16 vCPUs (AMD EPYC).", "pydefect, finite-size charge corrections, 27 runs: 2 to 3 s each on 4 vCPUs (AMD EPYC), summing to 66 s.", "Its runs, timed or not, include those on the perfect crystal, and any on an element, but not those behind its hull of competing phases."]}}